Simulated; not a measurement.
{"formula": "Y2RhSnSi", "space_group": "C2/m", "property": "Mössbauer parameters", "of": {"nucleus": "119Sn"}, "method": {"name": "r²SCAN", "program": "dft", "known_error": "In our tests its isomer shifts missed 27 measured ones by 0.12 mm/s on average, and its splittings were typically a quarter off, and too large for tin(II)."}, "notes": ["The parameters are for atoms at rest. Velocities are for the γ ray of 23.87 keV. The splitting has the sign of eQVzz, for the excited level's tabulated quadrupole moment Q of −132 mb (Stone, IAEA, INDC(NDS)-0833, 2021).", "The isomer shift is against CaSnO₃ or SnO₂, from the density at the nucleus by a straight line that is fitted to the measured shifts of 27 sites. How well it ranks similar crystals hasn't been tested.", "Spin–orbit coupling is left out, which can move the gradients at and beside Sn. In our tests it moved some heavy elements' by next to nothing, and Bi's in Bi₂Se₃ by over half."], "values": {"sites": {"Sn": {"isomer_shift_mm_per_s": 1.83, "quadrupole_splitting_mm_per_s": -1.2, "Vzz_1e21_V_per_m2": 14.1, "asymmetry": 0.43, "Vzz_axis": "along c (towards a neighbouring Sn)"}}}, "structure": {"cell": {"a": 10.904, "b": 4.283, "c": 10.617, "beta": 118.57}, "sites": [["Y", "4i", -0.0008, 0, 0.1585], ["Y", "4i", 0.1853, 0, 0.6214], ["Rh", "4i", 0.2663, 0, 0.1099], ["Sn", "4i", 0.4753, 0, 0.6278], ["Si", "4i", 0.3515, 0, 0.9321]], "relaxed_in": "r²SCAN", "starting_structure": "a calculated one from the Open Quantum Materials Database"}, "ground_state": {"method": "r²SCAN", "program": "dft", "energy_above_hull_meV_per_atom": 45, "magnetic_order": "none"}, "notes_on_the_results": {"notes": ["By Löwdin's projections, Sn's valence shell holds 1.32 s and 3.18 p electrons, of which the p orbital along the axis of Vzz holds 0.91 electrons, and the two across it 1.13 each on average. These counts move charge from anions to cations, so they compare only between sites with like neighbours, and to about 0.03 electron. In our tests such counts followed large changes of a gradient, but not always those of about 10%. In a few test crystals an s electron was worth about +3.6 mm/s of shift, and a p electron −0.4."]}, "run_times": {"this_property": ["r²SCAN single point with electric field gradients, 2 runs (10 atoms): 16 s (960 k-points) and 40 s (2,304 k-points) on 16 vCPUs (AMD EPYC).", "r²SCAN single point (10 atoms, 480 k-points): 17 s on 16 vCPUs (AMD EPYC).", "Together these used 19 vCPU-minutes."]}}